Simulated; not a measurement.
{"material": "amorphous SiO₂/largely crystalline HfO₂ with an oxide layer of 75% Sr and 25% Sc", "family": "dipole layers between amorphous silica and largely crystalline hafnia", "design": {"dopant": "Sc", "codopant": "Sr", "share": 75}, "added_cations_1e14_per_cm2": {"Sc": 1.81, "Sr": 5.44}, "method": "Learned potentials made this structure. NEP89 quenched the two films, and PET-MAD relaxed them, and then, with every mass set to 25 u, melted the middle of the stack at 5000 K, held it at 3200 K for 4.5 ps, cooled it to 1400 K in 9 ps and then to 100 K, and relaxed it. r²SCAN at 500 eV (PAW, Γ point, dipole correction) then relaxed it for up to 12 steps, towards 0.12 eV/Å. Atoms tagged 0 stayed where the potentials put them, and those tagged 2 moved as one body. The undoped stacks' and crystalline oxides' values were calculated beforehand in the DFT code, with the same PAW files. A threshold shift is the vacuum step of a blank, which is the same stack with a layer of HfO₂, less this stack's.", "check_against_measurements": "This method missed its check: for six elements, differences between mean shifts were 0.32 V off, where 0.25 was allowed and predicting no change gives 0.44. That supports a large change's direction, and not its size. The other quantities are unchecked. Measured with Sc alone, in other stacks: −0.05 V for a whole film of its oxide, with fixed charge taken out (Adachi et al., ECS Transactions 11(4), 157, 2007). Measured with Sr alone, in other stacks: the most negative of five caps of unknown dose (Kirsch et al., Applied Physics Letters, 2008), whose shifts were 0.25 to 0.6 V in size (Sivasubramani et al., VLSI Symposium 2007).", "limits": "There is no silicon channel, gate metal or fixed charge, and the layer was put at the interface by hand. The potentials have no explicit long-range electrostatics. PET-MAD's energies favour large dipoles more than r²SCAN's do, so it probably exaggerates differences between layers. The slab's free faces can set its gap. The melt's height is fixed by an assumed volume for each oxide, which the added thickness mostly repeats.", "note": "This is one small glass. Its step scatters from glass to glass by 0.6 to 1.2 V, depending on the layer, so only the mean of many is a prediction. A state's shares are as the DFT code divides it among the atoms, and another division would give other shares.", "zero_of_the_shifts": "The blank only adds HfO₂ to HfO₂, which should shift nothing, yet its vacuum step lies 0.26 ± 0.05 V from that of the stack with no layer, for an unknown cause. So the zero of these shifts is unsure by about that much, and those from the blank were mostly more negative than the measured ones.", "threshold_shift_of_all_cells_V": {"mean": -0.955, "standard_error": 0.077, "cells": 127, "mean_from_the_stack_with_no_layer": -0.691}, "r2SCAN": {"vacuum_step_hafnia_less_silica_eV": -0.936, "slab_gap_eV": 3.613, "highest_filled_state_shares": {"O": 0.96, "Si": 0.0, "Hf": 0.04, "Sr": 0.0, "Sc": 0.0}, "lowest_empty_state_shares": {"O": 0.46, "Si": 0.0, "Hf": 0.54, "Sr": 0.0, "Sc": 0.0}, "threshold_shift_V": 0.02, "largest_force_left_eV_per_angstrom": 0.11, "dopants": {"Sc": {"effective_coordination_number": 4.35, "oxygen_bond_angstrom": 2.0, "share_of_its_oxygens_on_Si": 0.33, "share_of_its_oxygens_on_Hf": 0.67}, "Sr": {"effective_coordination_number": 5.5, "oxygen_bond_angstrom": 2.508, "share_of_its_oxygens_on_Si": 0.52, "share_of_its_oxygens_on_Hf": 0.67}}, "Si_O_Si_bridges": 41, "oxygens_on_one_Si": 14, "O_O_bonds": 0}, "structure_from_the_learned_potentials": {"cell_angstrom": [10.5, 10.5, 30.0], "elements": "O O O O O O O O O O Si O O Si O Si O Si Si Si O O Si O Si Si O O O O O O O O O Si Si Si Si O O O O Si Si Si Si O O O O O O Si O Si Si Si O Si Si O O O Si O O O O O O O O O Hf O O Hf O O O O Hf Hf O Hf Hf O O O O O O O Hf Hf Hf O O O Hf O O O O Hf O O O O O Hf Hf O O O O Hf O O O Hf Hf O O Hf Hf O O O Hf O Hf O O Hf Hf O Hf O Hf O O O O Sr O Sr Sr O O O O Sr Sc O Sr Sr Sc O O", "tags": "11111101011001100110110011000111111010000000110010101101010001010100000021221212222211112112111112211221111222121222221121212211222221111121221111111111111111111", "positions_angstrom": [[1.819, 3.12, 16.465], [6.203, 5.648, 12.457], [9.497, 10.022, 11.272], [1.344, 0.44, 10.34], [0.673, 4.007, 13.96], [10.117, 4.883, 11.503], [4.453, 9.65, 7.199], [9.814, 10.023, 15.353], [8.537, 1.467, 6.751], [8.363, 6.812, 11.17], [4.557, 5.612, 12.358], [7.376, 3.233, 5.438], [0.946, 4.693, 7.44], [3.724, 2.542, 12.697], [5.798, 0.013, 10.963], [6.876, 3.673, 9.361], [5.668, 2.308, 6.963], [5.406, 0.185, 12.512], [1.59, 1.999, 10.656], [7.638, 4.477, 6.479], [7.682, 4.517, 10.447], [6.943, 2.121, 9.878], [7.037, 1.801, 6.223], [3.736, 7.984, 9.258], [10.27, 3.66, 12.602], [10.36, 10.26, 9.994], [4.227, 7.091, 6.852], [0.634, 2.072, 7.031], [2.06, 8.692, 7.333], [1.004, 9.482, 17.331], [4.248, 4.1, 12.82], [4.074, 5.948, 10.857], [1.69, 9.009, 14.857], [0.525, 2.438, 11.81], [10.132, 2.131, 15.523], [10.15, 5.696, 7.463], [0.6, 6.183, 16.697], [1.544, 3.213, 7.769], [5.978, 0.838, 9.61], [6.539, 0.26, 5.846], [0.088, 8.867, 9.165], [5.784, 6.479, 8.828], [7.687, 3.846, 7.977], [4.573, 2.698, 8.088], [7.014, 7.047, 12.016], [4.858, 7.089, 9.996], [0.469, 8.68, 7.583], [9.09, 5.178, 6.338], [5.864, 7.78, 11.09], [5.279, 3.87, 9.003], [6.64, 10.353, 13.499], [10.352, 9.984, 6.807], [3.066, 2.252, 11.274], [0.416, 8.982, 15.901], [9.738, 0.863, 8.938], [0.489, 3.481, 15.548], [5.798, 6.813, 7.221], [9.001, 5.49, 10.476], [4.536, 1.378, 9.044], [9.944, 0.983, 7.337], [3.575, 8.362, 7.669], [10.297, 7.474, 16.058], [6.461, 5.6, 6.392], [2.885, 2.292, 13.989], [6.073, 9.755, 7.062], [5.192, 1.807, 12.755], [9.519, 5.755, 8.956], [6.605, 8.215, 6.91], [3.15, 3.108, 7.428], [6.627, 10.364, 8.478], [1.504, 2.949, 9.356], [10.481, 7.232, 7.066], [4.531, 1.455, 22.745], [6.662, 4.064, 18.578], [1.028, 8.176, 24.135], [1.026, 9.43, 22.552], [0.406, 6.266, 18.323], [6.277, 5.591, 23.034], [6.401, 0.336, 20.817], [1.031, 6.704, 22.747], [6.277, 4.216, 24.505], [8.025, 9.432, 22.552], [9.778, 5.593, 23.034], [4.53, 2.924, 24.136], [2.709, 10.277, 20.817], [0.98, 0.167, 19.205], [9.608, 7.286, 19.454], [0.798, 8.478, 19.858], [8.028, 6.707, 22.744], [7.398, 10.061, 16.105], [3.787, 7.905, 19.938], [1.031, 4.178, 22.555], [3.321, 4.311, 19.095], [4.912, 6.349, 18.124], [4.315, 5.844, 19.973], [4.592, 0.072, 19.873], [6.522, 8.794, 14.889], [2.78, 1.777, 24.562], [2.778, 4.218, 24.513], [4.048, 9.891, 12.867], [8.848, 0.962, 16.566], [9.773, 1.778, 24.562], [2.78, 7.028, 24.562], [4.572, 8.8, 15.321], [1.445, 2.116, 19.389], [8.309, 0.86, 20.049], [6.944, 7.59, 16.521], [6.278, 9.468, 24.51], [8.029, 1.46, 22.736], [4.528, 6.706, 22.743], [7.287, 0.91, 18.212], [9.776, 0.342, 23.035], [3.051, 2.512, 18.251], [6.277, 7.025, 24.561], [9.778, 7.028, 24.56], [4.534, 9.431, 22.55], [4.525, 4.179, 22.554], [2.778, 0.342, 23.034], [2.148, 6.278, 16.307], [8.119, 6.093, 18.737], [1.027, 1.454, 22.752], [6.15, 2.49, 17.481], [4.53, 8.176, 24.134], [8.59, 2.821, 20.103], [2.778, 9.469, 24.503], [8.028, 2.926, 24.131], [6.584, 5.787, 17.332], [4.819, 1.925, 19.16], [8.028, 4.184, 22.549], [6.283, 1.775, 24.559], [8.027, 8.176, 24.136], [9.777, 4.219, 24.506], [6.28, 0.339, 23.034], [2.548, 6.045, 20.986], [2.906, 0.378, 18.259], [2.225, 8.19, 21.102], [7.84, 4.619, 20.254], [9.566, 5.748, 20.828], [1.028, 2.928, 24.139], [9.771, 0.837, 18.331], [2.779, 5.59, 23.039], [9.773, 9.469, 24.507], [6.128, 5.499, 20.866], [10.029, 0.32, 20.859], [3.848, 6.531, 13.459], [3.328, 8.208, 17.489], [10.321, 4.806, 16.252], [6.787, 3.509, 13.92], [3.528, 4.534, 15.344], [4.369, 2.376, 16.613], [5.967, 4.593, 15.935], [8.858, 3.076, 13.034], [8.492, 8.918, 19.222], [0.968, 4.284, 20.107], [3.296, 8.392, 13.877], [7.477, 2.31, 15.994], [9.155, 0.614, 13.156], [2.803, 0.687, 15.603], [7.054, 9.193, 17.897], [5.242, 9.478, 18.409], [7.314, 7.73, 13.418]]}, "structure_after_r2SCAN": {"cell_angstrom": [10.5, 10.5, 30.0], "elements": "O O O O O O O O O O Si O O Si O Si O Si Si Si O O Si O Si Si O O O O O O O O O Si Si Si Si O O O O Si Si Si Si O O O O O O Si O Si Si Si O Si Si O O O Si O O O O O O O O O Hf O O Hf O O O O Hf Hf O Hf Hf O O O O O O O Hf Hf Hf O O O Hf O O O O Hf O O O O O Hf Hf O O O O Hf O O O Hf Hf O O Hf Hf O O O Hf O Hf O O Hf Hf O Hf O Hf O O O O Sr O Sr Sr O O O O Sr Sc O Sr Sr Sc O O", "tags": "11111101011001100110110011000111111010000000110010101101010001010100000021221212222211112112111112211221111222121222221121212211222221111121221111111111111111111", "positions_angstrom": [[1.443, 3.328, 16.494], [6.115, 5.805, 12.546], [9.462, 9.994, 11.255], [1.306, 0.473, 10.397], [0.436, 4.071, 13.978], [10.032, 4.933, 11.509], [4.453, 9.65, 7.199], [9.483, 10.308, 15.284], [8.537, 1.467, 6.751], [8.307, 6.864, 11.203], [4.468, 5.771, 12.405], [7.376, 3.233, 5.438], [0.946, 4.693, 7.44], [3.628, 2.704, 12.739], [5.794, 0.082, 11.002], [6.876, 3.673, 9.361], [5.668, 2.308, 6.963], [5.232, 0.327, 12.497], [1.506, 2.047, 10.692], [7.638, 4.477, 6.479], [7.617, 4.581, 10.436], [6.962, 2.118, 9.86], [7.037, 1.801, 6.223], [3.736, 7.984, 9.258], [10.097, 3.691, 12.588], [10.349, 10.26, 10.0], [4.227, 7.091, 6.852], [0.634, 2.072, 7.031], [2.06, 8.692, 7.333], [0.602, 9.762, 17.291], [4.124, 4.27, 12.895], [4.083, 5.97, 10.854], [1.414, 9.264, 14.861], [0.387, 2.485, 11.8], [9.664, 2.43, 15.626], [10.15, 5.696, 7.463], [0.22, 6.45, 16.64], [1.544, 3.213, 7.769], [5.978, 0.838, 9.61], [6.539, 0.26, 5.846], [0.088, 8.867, 9.165], [5.784, 6.479, 8.828], [7.687, 3.846, 7.977], [4.573, 2.698, 8.088], [6.959, 7.165, 12.046], [4.861, 7.102, 9.991], [0.469, 8.68, 7.583], [9.09, 5.178, 6.338], [5.841, 7.854, 11.057], [5.279, 3.87, 9.003], [6.394, 10.481, 13.556], [10.352, 9.984, 6.807], [2.951, 2.385, 11.334], [0.076, 9.256, 15.838], [9.738, 0.863, 8.938], [0.125, 3.698, 15.583], [5.798, 6.813, 7.221], [8.936, 5.55, 10.474], [4.536, 1.378, 9.044], [9.944, 0.983, 7.337], [3.575, 8.362, 7.669], [9.954, 7.744, 15.966], [6.461, 5.6, 6.392], [2.8, 2.448, 14.04], [6.073, 9.755, 7.062], [5.087, 1.962, 12.716], [9.519, 5.755, 8.956], [6.605, 8.215, 6.91], [3.15, 3.108, 7.428], [6.627, 10.364, 8.478], [1.504, 2.949, 9.356], [10.481, 7.232, 7.066], [4.024, 1.791, 22.769], [6.082, 4.336, 18.622], [0.522, 8.512, 24.158], [0.519, 9.766, 22.575], [-0.031, 6.549, 18.262], [5.77, 5.928, 23.058], [5.876, 0.527, 20.858], [0.524, 7.041, 22.77], [5.77, 4.553, 24.528], [7.518, 9.768, 22.575], [9.271, 5.93, 23.058], [4.023, 3.261, 24.16], [2.158, 10.591, 20.861], [0.513, 0.458, 19.22], [9.126, 7.498, 19.418], [0.28, 8.758, 19.857], [7.521, 7.044, 22.768], [7.049, 10.233, 16.116], [3.313, 8.328, 20.006], [0.524, 4.515, 22.578], [2.9, 4.59, 19.222], [4.446, 6.661, 18.175], [3.852, 6.195, 20.02], [4.073, 0.161, 19.934], [6.262, 8.905, 14.898], [2.273, 2.113, 24.586], [2.271, 4.554, 24.536], [3.849, 10.052, 12.761], [8.424, 1.176, 16.584], [9.267, 2.114, 24.585], [2.273, 7.365, 24.586], [4.296, 8.95, 15.253], [0.945, 2.423, 19.381], [7.794, 1.015, 20.121], [6.594, 7.803, 16.594], [5.771, 9.805, 24.534], [7.522, 1.796, 22.76], [4.021, 7.043, 22.767], [6.828, 1.015, 18.282], [9.269, 0.678, 23.059], [2.644, 2.781, 18.371], [5.77, 7.362, 24.585], [9.271, 7.364, 24.584], [4.027, 9.767, 22.573], [4.019, 4.516, 22.577], [2.271, 0.679, 23.058], [1.778, 6.496, 16.288], [7.708, 6.23, 18.708], [0.52, 1.791, 22.775], [5.71, 2.615, 17.721], [4.023, 8.512, 24.158], [7.935, 3.011, 20.108], [2.272, 9.805, 24.527], [7.521, 3.262, 24.154], [6.092, 6.012, 17.345], [4.338, 2.094, 19.309], [7.521, 4.52, 22.572], [5.776, 2.111, 24.583], [7.52, 8.513, 24.159], [9.27, 4.556, 24.53], [5.774, 0.676, 23.058], [2.058, 6.408, 20.993], [2.438, 0.646, 18.327], [1.67, 8.517, 21.135], [7.335, 4.863, 20.278], [9.083, 6.026, 20.846], [0.521, 3.264, 24.162], [9.285, 1.035, 18.368], [2.272, 5.926, 23.063], [9.266, 9.806, 24.53], [5.66, 5.835, 20.885], [9.552, 0.616, 20.902], [3.687, 6.764, 13.387], [2.893, 8.441, 17.434], [9.96, 5.076, 16.164], [6.646, 3.71, 14.051], [3.169, 4.732, 15.307], [3.988, 2.676, 16.76], [5.566, 5.053, 15.777], [8.661, 3.123, 12.971], [7.981, 9.11, 19.292], [0.531, 4.599, 20.134], [3.018, 8.615, 13.807], [7.013, 2.556, 16.187], [8.82, 0.65, 13.022], [2.418, 0.954, 15.715], [6.58, 9.415, 17.922], [4.748, 9.752, 18.343], [7.22, 7.937, 13.415]]}, "run_times": ["melt and quench of 2 cells with the learned potential PET-MAD, 64 runs (161 atoms): 1,983 to 5,101 s each on 4 vCPUs (AMD EPYC, Intel Xeon).", "r²SCAN relaxation, 127 runs (161 atoms): 94 to 748 s each on 16 vCPUs (AMD EPYC, Intel Xeon).", "HSE06 single point, 4 runs (161 atoms): 388 to 964 s each on 16 vCPUs (AMD EPYC, Intel Xeon)."]}